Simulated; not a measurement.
{"formula": "Ca3AsP", "space_group": "P2_1/c", "property": "refractive index and optical absorption", "method": {"name": "r²SCAN+rVV10 by independent particles, moved to HSE06's gap, without excitons, local fields, phonons or spin–orbit coupling", "program": "dft", "known_error": "In our tests on 54 crystals with direct gaps over 1.2 eV, it missed the refractive index measured below the gap by 3% on average, while Abbe numbers were about a quarter too high, and absorption near the edge was often only half the measured."}, "notes": ["The onsets share the error of HSE06's gap. In our tests on 150 semiconductors to which it gave 1 to 4 eV, HSE06 missed the measured gap by 0.3 eV on average, and was up to about 1 eV too narrow in ionic ones.", "The remaining notes are on the crystal's structure and ground state.", "The gap in r²SCAN+rVV10 is typically 20 to 30% too narrow, by our tests."], "caution": "Some of these results are doubtful; see the notes after them.", "structure": {"cell": {"a": 8.356, "b": 7.879, "c": 8.093, "beta": 98.26}, "sites": [["Ca", "4e", 0.0609, 0.0098, 0.222], ["Ca", "4e", 0.2769, 0.1103, 0.5876], ["Ca", "4e", 0.3758, 0.6962, 0.4969], ["As", "4e", 0.4169, 0.0746, 0.262], ["P", "4e", 0.056, 0.7187, 0.0111]], "relaxed_in": "r²SCAN+rVV10", "starting_structure": "a calculated one from the Alexandria database"}, "values": {"refractive_index_at_long_wavelengths": 2.82, "electronic_permittivity": 7.94, "refractive_index_at_589_nm": 3.51, "refractive_index_at_589_nm_by_polarisation": {"at 22° from c": 3.44, "at 14° from a": 3.5, "along b": 3.59}, "birefringence_at_long_wavelengths": 0.041, "birefringence_at_589_nm": 0.15, "abbe_number": null, "onset_of_direct_absorption_at_1_per_μm_eV": 1.68, "onset_above_band_gap_eV": 0.21, "onset_of_direct_absorption_at_10_per_μm_eV": 2.3, "direct_absorption_at_589_nm_per_μm": 5.5, "efficiency_of_an_ideal_solar_cell_0.5_μm_thick_by_direct_absorption_percent": 26.1}, "ground_state": {"method": "r²SCAN+rVV10", "program": "dft", "energy_above_hull_meV_per_atom": 36, "magnetic_order": "none"}, "notes_on_the_results": {"notes": ["Every transition is moved up by 0.24 eV, which makes the least direct gap 1.47 eV, as in HSE06. That is also its band gap.", "The transition across r²SCAN+rVV10's least direct gap, at Γ, is weak: its Kane energy 2|p|²/m is 0.62 eV, as a mean over polarisations. The first transition at that point whose mean Kane energy is 1 eV or more lies 0.87 eV higher.", "Some polarisation reaches 1 per μm at 1.56 eV, and at 1.71 eV all of them do, a spread of 0.15 eV. The first polarisation lies along b and the last at 37° from c, 90° apart.", "Up to 8 eV, the mean ε₂, smoothed, has a peak of 9.9 at 3.5 eV.", "Light of 589 nm lies above the direct gap, so the index there is the real part of a complex one, which we haven't tested and which can change fast with the wavelength. The mean index rises by 0.4333 from 656 to 486 nm, for an Abbe number of 5.8, which doesn't count, since the crystal absorbs at or near those wavelengths.", "Sunlight (AM1.5G) offers 30.0 mA/cm² above the band gap of 1.47 eV, of which a film 500 nm thick on a mirror, with no reflection at its front, absorbs 24.2. With only the radiative loss of a perfect absorber with that gap, a film's efficiency would be 26.1%."]}, "run_times": {"this_property": ["HSE06 single point with band energies (20 atoms, 36 k-points, bands at 8 k-points): 48 s on 32 vCPUs (AMD EPYC).", "r²SCAN+rVV10 single point with independent-particle optics, 2 runs (20 atoms, 36 k-points): 26 s (1 k-point for the optics, 91 empty bands) and 8.5 min (155 empty bands) on 16 vCPUs (AMD EPYC).", "Together these used 2.8 vCPU-hours."]}}